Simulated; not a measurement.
{"formula": "ScMoN2", "space_group": "R-3m", "property": "magnetic moments under pressure", "method": {"name": "r²SCAN, from cells of slightly less and more volume with the shape and atoms relaxed, at 0 K", "program": "dft", "known_error": "In our tests of r²SCAN on three strongly magnetic metals, the net moment's fall with pressure was within 12% of the measured one in two of them, but three times too small in YFe₂, and in 29 crystals whose d ln m/d ln V was 1 or more, another meta-GGA found no magnetic order in half, and typically differed by a factor of two in the rest."}, "caution": "The crystal's structure or ground state is in some doubt; see the notes after the results.", "structure": {"cell": {"a": 3.079, "c": 15.408}, "sites": [["Sc", "3a", 0, 0, 0], ["Mo", "3b", 0, 0, 0.5], ["N", "6c", 0, 0, 0.2502]], "relaxed_in": "r²SCAN", "starting_structure": "a calculated one from the Alexandria database"}, "values": {"log_moment_slope_with_log_volume": 4.63, "hydrostatic_bulk_modulus_GPa": 255}, "ground_state": {"method": "r²SCAN", "program": "dft", "energy_above_hull_meV_per_atom": 64, "magnetic_order": "antiferromagnetic"}, "notes_on_the_results": {"notes": ["With 2% less and more volume (steps of 0.02 in ln V), and the shape and atoms relaxed, in the same magnetic order, the pressure changes by +5.31 and −4.89 GPa, which is a bulk modulus of 255 GPa. Each 1% of volume changes a by 0.35% and c by 0.29%.", "The integral of the spin density's size, which is 0.29 μB per atom, changes by −9.95% when squeezed and by +8.58% when stretched, so d ln m/d ln V is 4.63.", "The remaining notes are on the crystal's structure and ground state.", "Only some starts reach its moments, and DFT often gives such a metal moments that the real one lacks, so this one's may not be real."]}, "run_times": {"this_property": ["r²SCAN relaxation in a fixed cell, 9 runs (8 atoms, 1,024 k-points, spin-polarised): from 17 s (1 step) to 38 s (3 steps) on 16 vCPUs (AMD EPYC), summing to 3.8 min."]}}